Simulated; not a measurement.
{"formula": "Hf2Cu", "space_group": "I4/mmm", "property": "relaxed structure and ground state", "method": {"name": "r²SCAN", "program": "dft", "spin_orbit_shift_from": {"band gap": "r²SCAN+SOC", "formation energy": "r²SCAN+SOC"}, "in_general": "The crystal is relaxed with density functional theory in a plane-wave PAW code, using r²SCAN, a meta-GGA functional, with spin. DFT starts from a learned potential's guess (PET-MAD or PET-OMat) where that lies near the starting structure, and from the starting structure too where the guess goes far. A few collinear magnetic orders are tried wherever a moment survives, and the relaxation keeps the starting symmetry unless such an order lowers it. All this is at 0 K, for perfectly ordered crystals, without zero-point energy, spin–orbit coupling, a Hubbard U or long-range dispersion forces.", "caveats": ["In tests, the formation energies of hafnium's oxides and nitrides differed by up to 0.07 eV per atom between programs that used the same functional."]}, "values": {"volume_Å3_per_atom": 18.53, "density_g_per_cm3": 12.56, "formation_energy_eV_per_atom": -0.153, "cohesive_energy_eV_per_atom": 5.69, "band_gap_eV": 0.0, "formation_energy_with_spin_orbit_eV_per_atom": -0.158, "band_gap_with_spin_orbit_eV": 0.0, "magnetic_order": "none"}, "structure": {"cell": {"a": 3.159, "c": 11.143}, "sites": [["Hf", "4e", 0, 0, 0.344], ["Cu", "2a", 0, 0, 0]], "relaxed_in": "r²SCAN", "starting_structure": "a measured one from the Crystallography Open Database", "before_relaxation": {"space_group": "I4/mmm", "cell": {"a": 3.17, "c": 11.133}, "sites": [["Hf", "4e", 0, 0, 0.34], ["Cu", "2a", 0, 0, 0]]}}, "measured": ["Measured at an unlisted temperature: a = 3.170 Å and c = 11.133 Å (Transactions of the Metallurgical Society of AIME 224, 195, 1962; COD 1524980). The relaxed volume is 0.6% smaller. In the measured cell, the relaxed fractional coordinates put every atom within 0.05 Å of its measured place."], "notes_on_the_results": {"notes": ["Relaxed Hf₂Cu: space group I4/mmm, 3 atoms in the primitive cell, 18.53 Å³ per atom, 12.56 g/cm³", "Neighbours: Hf has 4 Cu at 2.83 Å and 9 Hf (4 at 3.06, 4 at 3.16 and 1 at 3.48 Å). Cu has 8 Hf at 2.83 Å and 4 Cu at 3.16 Å [distorted cuboctahedron].", "Formation energy: −0.153 eV per atom, from hcp Hf (space group P6_3/mmc) and fcc Cu (space group Fm-3m).", "Cohesive energy: 5.69 eV per atom, from free atoms. The elements' own are Hf 6.36, Cu 3.89. The calculated values leave out spin–orbit coupling, which lowers the cohesive energy of this crystal by 0.22 eV per atom, to 5.47. That estimate combines the change in its formation energy with those in the elements' own cohesive energies.", "Magnetism: no moments. No lower state came from starting with parallel spins.", "Band gap (r²SCAN): none, so it is a metal. The density of states at the Fermi level, averaged over about 0.1 eV, is 0.47 per eV per atom.", "In r²SCAN it is a metal with spin–orbit coupling and without it. The coupling hardly changes the density of states at the Fermi level.", "In r²SCAN the coupling lowers the formation energy by 0.005 eV per atom, to −0.158."]}, "run_times": {"this_calculation": ["r²SCAN single point, 4 runs (3 atoms): from 3 s (576 k-points, light settings) to 12 s (576 k-points, spin-polarised, light settings) on 4 vCPUs, summing to 33 s.", "r²SCAN relaxation (3 atoms, 800 k-points, 6 steps): 18 s on 4 vCPUs (AMD EPYC).", "r²SCAN relaxation (3 atoms, 3,888 k-points, 5 steps): 20 s on 16 vCPUs (AMD EPYC).", "r²SCAN single point with band energies (3 atoms, 800 k-points, bands at 346 k-points): 13 s on 4 vCPUs (Intel Xeon).", "r²SCAN single point with density of states (3 atoms, 3,087 k-points): 17 s on 4 vCPUs (Intel Xeon).", "r²SCAN+SOC single point with density of states (3 atoms, 3,087 k-points): 54 s on 16 vCPUs (Intel Xeon).", "Together these used 25 vCPU-minutes."]}}